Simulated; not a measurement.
{"formula": "AgAlGe2O6", "space_group": "C2/c", "property": "self-trapping of a carrier as a small polaron", "of": {"carrier": "electron"}, "method": {"name": "r²SCAN supercell at one k-point, searched from several distortions in PBEsol, with the carrier's self-interaction avoided by taking its energy from an orbital of the distorted, neutral cell and its forces from a run with a twentieth of it", "program": "VASP 6.6.1, with our DFT code for the permittivities", "known_error": "In 34 cases in oxides and halides, of which only three were free holes, it agreed with measurement on whether a carrier traps itself."}, "notes": ["A starting distortion around a single atom was calculated for Ge, and for no other element.", "Only a few of the crystal's bonds and sites were distorted, so a trap elsewhere isn't ruled out.", "The remaining notes are on the crystal's structure and ground state.", "r²SCAN puts Cu's and Ag's filled d levels too high, so such a compound's gap is typically 0.8 to 1.5 eV too narrow, and can close."], "structure": {"cell": {"a": 9.997, "b": 10.932, "c": 5.432, "beta": 112.04}, "sites": [["Ag", "4e", 0, 0.0978, 0.25], ["Al", "4e", 0, 0.7855, 0.25], ["Ge", "8f", 0.1907, 0.417, 0.1875], ["O", "8f", 0.0928, 0.2894, 0.045], ["O", "8f", 0.1233, 0.1125, 0.6932], ["O", "8f", 0.1537, 0.4577, 0.4688]], "relaxed_in": "r²SCAN", "starting_structure": "a calculated one from the Alexandria database"}, "values": {"trapping_energy_eV": 0.0}, "ground_state": {"method": "r²SCAN", "program": "our DFT code", "energy_above_hull_meV_per_atom": 75, "magnetic_order": "none"}, "notes_on_the_results": {"notes": ["The supercell has 80 atoms, and its images lie 10.2 Å apart. In that cell, at one mean-value k-point, away from Γ, VASP relaxed two starting distortions with PBEsol, in which none bound the electron, and then the likeliest of them with r²SCAN. In r²SCAN, at that k-point, the undistorted cell's lowest empty orbital is 51% on O, 24% on Ge and 21% on Ag, counting only what lies within spheres about the atoms, which would miss much of it if it is s-like.", "No self-trapped electron was found. From the likeliest starting structure it spread too far to count as localised in both functionals, even when the forces that it exerts on the atoms were artificially increased. So the trapping energy is given as 0. A large polaron, wider than the cell, isn't ruled out."]}, "run_times": {"this_property": ["Our DFT code, r²SCAN single point (20 atoms, 36 k-points): 11 s on 4 vCPUs (AMD EPYC).", "Our DFT code, r²SCAN DFPT Γ-point phonons, permittivity and Born charges with their ground state (20 atoms, 60 k-points, further k-points of its own for the field's response): 91 s on 16 vCPUs (AMD EPYC).", "pydefect, finite-size charge corrections, 2 runs: 3 to 4 s each on 4 vCPUs (AMD EPYC)."]}}